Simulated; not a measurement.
{"formula": "Rb2Li2NpSe4", "space_group": "C2/m", "property": "Mössbauer parameters", "of": {"nucleus": "237Np"}, "method": {"name": "r²SCAN+rVV10", "program": "dft", "known_error": "In our tests its isomer shifts missed 6 measured ones by 6 mm/s on average, of a range of 92."}, "notes": ["The parameters are for atoms at rest. They are calculated with harder PAW data than usual. Velocities are for the γ ray of 59.54 keV. The coupling is eQVzz, for the ground level's tabulated quadrupole moment Q of +3886 mb (Stone, IAEA, INDC(NDS)-0833, 2021).", "The isomer shift is against NpAl₂, from the density at the nucleus by a straight line that is fitted to the measured shifts of 6 sites. So few sites, of which only one is in a metal, make the known error itself unsure. The one of Np(VI) was missed by 16 mm/s when it was left out of the fit. We haven't compared this nucleus's calculated couplings with measured ones.", "Spin–orbit coupling is left out, which can move the gradients at and beside Np. In our tests it moved some heavy elements' by next to nothing, and Bi's in Bi₂Se₃ by over half.", "The gradients are those of the magnetic state, whose order, uneven filling of the orbitals or slight distortion can give a site a gradient or an asymmetry that the structure's symmetry forbids.", "The remaining notes are on the crystal's structure and ground state.", "A partly filled 5f shell has several states in r²SCAN, and a calculation can end in one that is up to 0.1 eV per atom above the lowest, with another gap and another ranking of the magnetic orders.", "The ground state's moments on neptunium are the spins alone, without the orbital moments that spin–orbit coupling brings. The real moments on neptunium, and their order, may be quite different, or they may vanish.", "r²SCAN puts the filled 5f levels of neptunium too high and the empty ones too low, so the real gap may be much wider than r²SCAN's.", "With spin–orbit coupling a gap in r²SCAN+rVV10 is usually too narrow, so it needn't be nearer the real one than the gap without.", "r²SCAN+rVV10 can choose the wrong magnetic order, or give one to a crystal that really has none."], "structure": {"cell": {"a": 15.427, "b": 4.256, "c": 7.903, "beta": 109.72}, "sites": [["Rb", "4i", 0.1377, 0, 0.5631], ["Li", "4i", 0.318, 0, 0.0125], ["Np", "2a", 0, 0, 0], ["Se", "4i", 0.1931, 0, 0.1663], ["Se", "4i", 0.483, 0, 0.2301]], "relaxed_in": "r²SCAN+rVV10", "starting_structure": "a calculated one from the Alexandria database"}, "values": {"sites": {"Np": {"isomer_shift_mm_per_s": 0, "quadrupole_coupling_mm_per_s": null}}}, "ground_state": {"method": "r²SCAN+rVV10", "program": "dft", "energy_above_hull_meV_per_atom": 0, "magnetic_order": "antiferromagnetic"}, "notes_on_the_results": {"notes": ["At Np the calculation gives a quadrupole coupling eQVzz of +22.63 mm/s, from Vzz = +11.6 at 75° to its shortest bond (to Se) and η = 0.21, with Vzz in 10²¹ V/m².", "No quadrupole coupling is given as a value, since the f shell may be partly filled, and this calculation can't be relied on for which of its orbitals are filled.", "No hyperfine field is given, since at Np it usually comes mostly from the 5f electrons' orbital moment, which needs spin–orbit coupling."]}, "run_times": {"this_property": ["r²SCAN+rVV10 single point with electric field gradients (18 atoms, 100 k-points, spin-polarised, 800 eV cutoff): 21 min on 32 vCPUs (Intel Xeon)."]}}